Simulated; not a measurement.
{"formula": "TlAuPaTe3", "space_group": "P2_1/m", "property": "relaxed structure and formation energy", "method": {"name": "r²SCAN+rVV10", "program": "dft", "known_error": "On compounds of Pa to Cm in our tests, with or without rVV10, it missed over 50 measured formation enthalpies by 0.07 to 0.08 eV per atom and 147 volumes by 2.2% on average. Its competing phases and elements may have used any of our builds. Put on one zero, their energies agreed within 0.13 meV per atom in nine of ten, but about one magnetic run in fifty ended in another state."}, "notes": ["The values with spin–orbit coupling rest on a further run, with no atom moved and the spins started along c. All the others leave it out. With Pa to Cm we haven't tested the coupling's effect on the formation energy against measurement, and it can differ much between functionals and between programs.", "The hull is built from a list of measured and predicted phases of these elements, in the same method. Most of those were relaxed by a learned potential and then loosely by DFT, which in a few left the potential's cell as it was.", "In our tests the cohesive energies of 22 transition metals missed by 0.4 eV per atom on average, and a compound carries its elements' errors in proportion.", "In our tests the cohesive energies of Th to Cm missed by up to 1 eV per atom.", "Without spin–orbit coupling, which lowers free atoms of Tl, Pb, Bi and Po, the cohesive energy is too high.", "A label such as Te1 counts that element's sites, in the structure's order.", "The formation energy is relative to hcp Tl, fcc Au, tetragonal Pa and trigonal Te.", "Our list of phases has no other structure of this formula, so none was compared.", "Few compounds of Pa have been made, so a missing competing phase is likelier than usual.", "A partly filled 5f shell has several states in r²SCAN, and a calculation can end in one that is up to 0.1 eV per atom above the lowest, with another gap and another ranking of the magnetic orders.", "The moments on protactinium are the spins alone, without the orbital moment, which opposes the spin and is usually as large or larger. The real moments on protactinium, and their order, may be quite different, or they may vanish.", "Protactinium has no stable isotope, so this crystal is radioactive.", "Its gap is called direct or indirect in the zone of the magnetic cell, which is twice as large as the crystal's primitive cell and folds its bands.", "With moments on an open 5f shell, the gap in r²SCAN+rVV10 was typically one to two thirds of HSE06's in our tests, both without spin–orbit coupling, which may narrow them.", "With spin–orbit coupling a gap in r²SCAN+rVV10 is usually too narrow, so it needn't be nearer the real one than the gap without.", "r²SCAN+rVV10 can choose the wrong magnetic order, or give one to a crystal that really has none."], "caution": "Some of these results are doubtful; see the notes after them.", "values": {"formation_energy_eV_per_atom": -0.634, "energy_above_hull_meV_per_atom": 27, "cohesive_energy_eV_per_atom": 4.06, "band_gap_eV": 0.57, "gap_is_direct": true, "least_direct_gap_eV": 0.57, "density_g_per_cm3": 8.56, "volume_Å3_per_atom": 32.81, "magnetic_order": "antiferromagnetic", "kind_of_order_is_decided_in_this_method": true, "net_moment_μB_per_formula_unit": 0.0, "formation_energy_with_spin_orbit_eV_per_atom": -0.592, "band_gap_with_spin_orbit_eV": 0.0, "dimensions_of_bonding": 3, "is_polar": false, "nearest_neighbours_Å": {"Au–Te": 2.78, "Pa–Te": 3.01, "Tl–Te": 3.41}, "neighbours": {"Tl": "7 Te (2 at 3.41, 4 at 3.48 and 1 at 3.62 Å)", "Au": "4 Te (1 at 2.78, 2 at 2.83 and 1 at 2.96 Å), 2 Au at 3.07 Å and 2 Pa at 3.43 Å [AuTe₄ tetrahedron, angles 95 to 116°]", "Pa": "6 Te at 3.01 to 3.16 Å and 2 Au at 3.43 Å [PaTe₆ octahedron, angles 85 to 101°]", "Te1": "1 Au at 2.78 Å, 2 Pa at 3.09 Å and 3 Tl (2 at 3.48 and 1 at 3.62 Å)", "Te2": "3 Pa (2 at 3.13 and 1 at 3.16 Å) and 2 Tl at 3.48 Å", "Te3": "3 Au (2 at 2.83 and 1 at 2.96 Å), 1 Pa at 3.01 Å and 2 Tl at 3.41 Å"}, "shortest_distances_of_other_pairs_Å": {"Tl–Au": 3.91}, "lowest_mixture_of_other_formulas": [{"formula": "TlPa2Te5", "space_group": "I4/mcm", "share_of_atoms": 0.667, "formation_energy_eV_per_atom": -0.913, "structure_is_from": "Alexandria"}, {"formula": "Tl2Au4Te3", "space_group": "Pmmn", "share_of_atoms": 0.167, "formation_energy_eV_per_atom": -0.164, "structure_is_by_analogy": true}, {"formula": "Au", "share_of_atoms": 0.093}, {"formula": "Tl5Te3", "space_group": "I4/mcm", "share_of_atoms": 0.074, "formation_energy_eV_per_atom": -0.338, "structure_is_from": "the Materials Project"}], "energy_above_that_mixture_meV_per_atom": 27}, "structure": {"cell": {"a": 9.334, "b": 4.4, "c": 10.059, "beta": 107.59}, "sites": [["Tl", "2e", 0.2019, 0.25, 0.2495], ["Au", "2e", 0.092, 0.25, 0.5946], ["Pa", "2e", 0.6876, 0.25, 0.1697], ["Te", "2e", 0.0978, 0.25, 0.8721], ["Te", "2e", 0.5538, 0.25, 0.8416], ["Te", "2e", 0.7595, 0.25, 0.4824]], "relaxed_in": "r²SCAN+rVV10", "before_relaxation": {"source": "a calculated one from the Alexandria database", "space_group": "P2_1/m", "cell": {"a": 9.567, "b": 4.346, "c": 10.249, "beta": 109.66}, "sites": [["Tl", "2e", 0.2051, 0.25, 0.2453], ["Au", "2e", 0.0922, 0.25, 0.6], ["Pa", "2e", 0.6853, 0.25, 0.1661], ["Te", "2e", 0.1029, 0.25, 0.8747], ["Te", "2e", 0.5503, 0.25, 0.8428], ["Te", "2e", 0.7608, 0.25, 0.477]]}}, "notes_on_the_results": {"notes": ["DFT reaches this structure both by itself and after a learned potential has taken the relaxation's first steps. No distortion of lower symmetry was looked for, except any that an order of spins or orbitals brings, so the crystal may be unstable against one.", "Through its 7 Te, Tl shares faces with 2 Tl, edges with 2 Tl, 3 Au and 4 Pa, and corners with 3 Au and 6 Pa. Through its 4 Te, Au shares edges with 3 Tl, 2 Au and 2 Pa, and corners with 3 Tl, 2 Au (Au–Te–Au 102°) and 1 Pa. Through its 6 Te, Pa shares edges with 4 Tl, 2 Au and 4 Pa, and corners with 6 Tl and 1 Au.", "Against the structure on which the magnetic orders were first compared, the lowest one's relaxation strains the crystal by up to 2.2% and shifts atoms by up to 0.07 Å.", "With spin–orbit coupling it has no gap, as the valence and conduction bands overlap by at least 0.17 eV."]}, "run_times": {"relaxation_and_ground_state": ["The learned potential PET-MAD, first guess at the structure, which DFT may not use (12 atoms): 17 s on 4 vCPUs (Intel Xeon).", "r²SCAN+rVV10 single point, 2 runs (12 atoms, 24 k-points, spin-polarised): 1.7 min each on 4 vCPUs (Intel Xeon).", "r²SCAN+rVV10 relaxation, 8 runs (spin-polarised): from 28 s (12 atoms, 36 k-points, 5 steps) to 11 min (48 atoms, 75 k-points, 2 steps) on 16 vCPUs, summing to 27 min.", "r²SCAN+rVV10 single point, 14 runs (light settings): from 8 s (12 atoms, 120 k-points, spin-polarised) to 7.5 min (48 atoms, 36 k-points, spin-polarised) on 16 vCPUs, summing to 16 min.", "r²SCAN+rVV10 single point with band energies, 3 runs (24 atoms, spin-polarised): from 85 s (18 k-points, bands at 13 k-points) to 6.6 min (150 k-points, bands at 106 k-points) on 16 vCPUs (Intel Xeon), summing to 13 min.", "r²SCAN+rVV10+SOC single point with band energies (24 atoms, 18 k-points, bands at 13 k-points): 2.6 min on 16 vCPUs (Intel Xeon).", "Together these used 16 vCPU-hours."]}}